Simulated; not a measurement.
{"material": "amorphous SiO₂/largely crystalline HfO₂ with an oxide layer of 75% Nb and 25% Te", "family": "dipole layers between amorphous silica and largely crystalline hafnia", "design": {"dopant": "Te", "codopant": "Nb", "share": 75}, "added_cations_1e14_per_cm2": {"Nb": 5.44, "Te": 1.81}, "method": "Learned potentials made this structure. NEP89 quenched the two films, and PET-MAD relaxed them, and then, with every mass set to 25 u, melted the middle of the stack at 5000 K, held it at 3200 K for 4.5 ps, cooled it to 1400 K in 9 ps and then to 100 K, and relaxed it. r²SCAN at 500 eV (PAW, Γ point, dipole correction) then relaxed it for up to 12 steps, towards 0.12 eV/Å. Atoms tagged 0 stayed where the potentials put them, and those tagged 2 moved as one body. The undoped stacks' and crystalline oxides' values were calculated beforehand in the DFT code, with the same PAW files. A threshold shift is the vacuum step of a blank, which is the same stack with a layer of HfO₂, less this stack's.", "check_against_measurements": "This method missed its check: for six elements, differences between mean shifts were 0.32 V off, where 0.25 was allowed and predicting no change gives 0.44. That supports a large change's direction, and not its size. The other quantities are unchecked. No measured shift was compared for Nb. No measured shift was compared for Te.", "limits": "There is no silicon channel, gate metal or fixed charge, and the layer was put at the interface by hand. The potentials have no explicit long-range electrostatics. PET-MAD's energies favour large dipoles more than r²SCAN's do, so it probably exaggerates differences between layers. The slab's free faces can set its gap. The melt's height is fixed by an assumed volume for each oxide, which the added thickness mostly repeats.", "note": "This is one small glass. Its step scatters from glass to glass by 0.6 to 1.2 V, depending on the layer, so only the mean of many is a prediction. A state's shares are as the DFT code divides it among the atoms, and another division would give other shares.", "zero_of_the_shifts": "The blank only adds HfO₂ to HfO₂, which should shift nothing, yet its vacuum step lies 0.26 ± 0.05 V from that of the stack with no layer, for an unknown cause. So the zero of these shifts is unsure by about that much, and those from the blank were mostly more negative than the measured ones.", "threshold_shift_of_all_cells_V": {"mean": -0.487, "standard_error": 0.064, "cells": 126, "mean_from_the_stack_with_no_layer": -0.21}, "r2SCAN": {"vacuum_step_hafnia_less_silica_eV": 0.631, "slab_gap_eV": 2.641, "highest_filled_state_shares": {"Si": 0.0, "O": 0.96, "Hf": 0.04, "Nb": 0.0, "Te": 0.0}, "lowest_empty_state_shares": {"Si": 0.02, "O": 0.39, "Hf": 0.01, "Nb": 0.4, "Te": 0.18}, "threshold_shift_V": -2.004, "largest_force_left_eV_per_angstrom": 0.092, "dopants": {"Nb": {"effective_coordination_number": 4.46, "oxygen_bond_angstrom": 1.907, "share_of_its_oxygens_on_Si": 0.2, "share_of_its_oxygens_on_Hf": 0.6}, "Te": {"effective_coordination_number": 3.25, "oxygen_bond_angstrom": 1.933, "share_of_its_oxygens_on_Si": 0.29, "share_of_its_oxygens_on_Hf": 0.43}}, "Si_O_Si_bridges": 44, "oxygens_on_one_Si": 7, "O_O_bonds": 0}, "structure_from_the_learned_potentials": {"cell_angstrom": [10.5, 10.5, 30.0], "elements": "Si Si Si O Si O Si O O O O Si Si Si Si O O Si O Si Si O O Si O Si O O Si O O Si O Si O Si Si O Si Si Si O O O O O O O O Si O O O O Si O O O O O O O O O O O O O O O O O O Hf Hf O O O O O O O O O Hf O O O O O O O O Hf O O O Hf O Hf O O Hf O Hf Hf Hf O O O Hf O O Hf Hf O O Hf O O Hf Hf O O O Hf Hf O O Hf Hf O Hf O O O O Hf Hf O O Hf O O Nb O Nb O Nb O O O Te O O Nb O Te O O O O O O O O Nb O O O Nb", "tags": "101111000111011101011101101001101000010001110000010101001001000001010111211112112111222122212111221211221122222222112222112121111211212112121221111111111111111111111111111", "positions_angstrom": [[2.806, 6.136, 11.54], [4.583, 10.281, 6.261], [5.64, 5.95, 11.198], [0.558, 0.588, 11.28], [8.518, 9.169, 13.585], [8.26, 3.841, 10.258], [7.96, 3.932, 8.646], [3.571, 0.845, 5.503], [2.392, 4.998, 7.765], [2.306, 2.229, 12.192], [5.81, 6.795, 9.833], [8.47, 6.544, 12.049], [2.43, 1.911, 6.02], [2.124, 0.842, 11.381], [5.412, 2.854, 10.436], [2.895, 0.954, 9.982], [4.439, 0.126, 7.864], [1.278, 3.463, 12.554], [9.932, 1.533, 7.519], [8.879, 3.699, 11.799], [9.693, 10.334, 10.964], [5.568, 4.381, 10.712], [4.771, 2.489, 9.042], [2.509, 8.834, 12.979], [5.8, 1.732, 11.418], [3.667, 1.329, 8.665], [3.048, 6.24, 9.93], [2.744, 3.464, 5.592], [8.448, 7.494, 6.818], [3.748, 8.887, 14.059], [6.336, 3.226, 15.322], [3.612, 7.319, 6.548], [1.968, 4.831, 11.977], [7.721, 10.218, 6.079], [0.664, 5.128, 5.899], [2.115, 6.365, 8.596], [6.062, 6.389, 8.286], [0.985, 3.5, 14.131], [2.249, 4.91, 6.14], [8.604, 1.15, 8.373], [9.87, 1.815, 5.915], [4.757, 3.534, 13.205], [10.185, 8.94, 10.3], [8.796, 6.811, 10.486], [9.361, 3.34, 5.578], [0.924, 1.578, 5.45], [7.606, 2.42, 8.188], [9.434, 7.773, 8.095], [8.337, 8.736, 5.777], [9.925, 7.524, 9.578], [4.711, 6.505, 7.426], [4.344, 2.907, 18.852], [7.852, 10.403, 7.692], [8.777, 10.15, 12.305], [9.651, 4.77, 6.322], [9.295, 4.494, 7.894], [0.692, 6.553, 9.362], [6.132, 10.405, 5.734], [3.072, 6.178, 5.492], [9.137, 5.161, 12.468], [4.128, 8.732, 5.962], [7.008, 7.414, 7.512], [8.808, 6.131, 5.987], [6.715, 4.896, 8.276], [2.352, 7.602, 7.558], [2.863, 10.063, 11.997], [8.712, 0.802, 5.336], [2.172, 7.47, 12.187], [2.51, 1.845, 7.647], [8.877, 0.769, 9.912], [6.86, 6.332, 12.174], [10.394, 3.132, 11.743], [8.676, 1.679, 24.591], [3.249, 6.945, 20.53], [8.465, 0.089, 20.57], [9.758, 8.912, 20.659], [1.876, 8.617, 20.798], [8.646, 3.43, 22.636], [6.63, 2.389, 17.819], [6.759, 10.022, 19.738], [0.991, 8.665, 24.664], [4.425, 8.684, 21.035], [4.42, 7.164, 18.9], [0.682, 1.973, 16.963], [4.8, 5.167, 23.12], [8.68, 8.672, 24.6], [8.643, 10.419, 22.644], [9.336, 4.188, 15.76], [5.92, 3.421, 22.824], [3.43, 1.672, 24.603], [8.649, 6.93, 22.635], [4.562, 1.658, 21.046], [0.676, 6.924, 22.835], [3.191, 3.439, 20.495], [9.843, 6.869, 18.595], [9.882, 5.035, 20.981], [3.432, 8.663, 24.591], [7.39, 6.921, 24.217], [9.705, 3.394, 18.924], [10.056, 5.176, 23.122], [5.175, 4.987, 17.233], [6.944, 9.071, 14.03], [7.384, 3.425, 24.217], [3.397, 6.901, 22.643], [9.298, 6.104, 16.821], [3.049, 10.304, 20.546], [10.056, 8.67, 23.134], [3.39, 10.424, 22.646], [3.391, 3.412, 22.637], [3.43, 5.158, 24.597], [10.057, 1.673, 23.129], [0.989, 1.674, 24.659], [0.987, 5.173, 24.655], [7.388, 10.423, 24.225], [5.66, 8.743, 18.487], [10.226, 9.145, 17.28], [0.668, 3.423, 22.838], [2.141, 10.419, 24.234], [6.241, 8.668, 24.648], [0.669, 10.42, 22.851], [8.539, 3.516, 20.566], [5.936, 5.658, 18.955], [6.235, 5.172, 24.646], [4.286, 1.073, 16.446], [8.677, 5.18, 24.587], [0.59, 5.166, 19.374], [5.732, 1.387, 19.453], [2.076, 1.64, 20.613], [6.999, 4.51, 20.127], [2.14, 6.915, 24.227], [0.583, 1.788, 19.169], [2.068, 5.184, 20.782], [4.799, 1.672, 23.126], [7.866, 7.15, 15.786], [6.237, 1.678, 24.65], [9.892, 1.627, 20.948], [7.332, 1.8, 20.625], [4.808, 8.667, 23.124], [4.617, 3.17, 16.893], [5.915, 10.422, 22.84], [1.329, 10.258, 19.038], [2.14, 3.419, 24.225], [5.922, 6.917, 22.826], [4.558, 5.219, 20.74], [0.527, 8.506, 19.307], [9.329, 9.649, 14.942], [0.967, 3.554, 16.088], [0.344, 7.054, 15.591], [7.777, 3.323, 16.553], [1.116, 9.217, 13.722], [8.97, 7.698, 13.046], [1.745, 3.479, 19.008], [3.483, 0.288, 14.964], [8.609, 1.629, 16.038], [0.625, 5.047, 17.213], [0.666, 8.814, 15.565], [2.83, 3.597, 16.12], [6.173, 7.567, 15.052], [1.704, 6.984, 19.053], [4.346, 10.402, 18.978], [9.222, 0.594, 18.67], [7.819, 2.912, 12.723], [4.336, 6.179, 12.091], [5.289, 8.388, 16.446], [6.963, 7.322, 18.759], [5.21, 0.804, 14.018], [6.018, 2.395, 13.43], [7.768, 4.948, 17.562], [7.145, 9.888, 17.211], [2.3, 9.491, 16.156], [8.764, 10.492, 16.922]]}, "structure_after_r2SCAN": {"cell_angstrom": [10.5, 10.5, 30.0], "elements": "Si Si Si O Si O Si O O O O Si Si Si Si O O Si O Si Si O O Si O Si O O Si O O Si O Si O Si Si O Si Si Si O O O O O O O O Si O O O O Si O O O O O O O O O O O O O O O O O O Hf Hf O O O O O O O O O Hf O O O O O O O O Hf O O O Hf O Hf O O Hf O Hf Hf Hf O O O Hf O O Hf Hf O O Hf O O Hf Hf O O O Hf Hf O O Hf Hf O Hf O O O O Hf Hf O O Hf O O Nb O Nb O Nb O O O Te O O Nb O Te O O O O O O O O Nb O O O Nb", "tags": "101111000111011101011101101001101000010001110000010101001001000001010111211112112111222122212111221211221122222222112222112121111211212112121221111111111111111111111111111", "positions_angstrom": [[2.886, 6.156, 11.511], [4.583, 10.281, 6.261], [5.71, 5.921, 11.189], [0.623, 0.555, 11.341], [8.651, 9.09, 13.585], [8.314, 3.842, 10.236], [7.96, 3.932, 8.646], [3.571, 0.845, 5.503], [2.392, 4.998, 7.765], [2.439, 2.272, 12.044], [5.846, 6.797, 9.833], [8.549, 6.488, 12.028], [2.43, 1.911, 6.02], [2.193, 0.827, 11.368], [5.424, 2.836, 10.45], [2.869, 0.844, 9.917], [4.439, 0.126, 7.864], [1.39, 3.462, 12.473], [9.932, 1.533, 7.519], [8.993, 3.649, 11.744], [9.753, 10.327, 10.975], [5.611, 4.37, 10.658], [4.771, 2.489, 9.042], [2.66, 8.843, 12.959], [5.938, 1.691, 11.34], [3.667, 1.329, 8.665], [3.085, 6.251, 9.895], [2.744, 3.464, 5.592], [8.448, 7.494, 6.818], [3.927, 8.857, 14.001], [6.536, 3.097, 15.255], [3.612, 7.319, 6.548], [2.037, 4.868, 11.951], [7.721, 10.218, 6.079], [0.664, 5.128, 5.899], [2.115, 6.365, 8.596], [6.062, 6.389, 8.286], [1.123, 3.415, 14.046], [2.249, 4.91, 6.14], [8.604, 1.15, 8.373], [9.87, 1.815, 5.915], [4.961, 3.497, 13.118], [10.232, 8.945, 10.272], [8.824, 6.791, 10.462], [9.361, 3.34, 5.578], [0.924, 1.578, 5.45], [7.606, 2.42, 8.188], [9.434, 7.773, 8.095], [8.337, 8.736, 5.777], [9.943, 7.528, 9.574], [4.711, 6.505, 7.426], [4.561, 2.782, 18.77], [7.852, 10.403, 7.692], [8.852, 10.103, 12.311], [9.651, 4.77, 6.322], [9.295, 4.494, 7.894], [0.7, 6.547, 9.355], [6.132, 10.405, 5.734], [3.072, 6.178, 5.492], [9.221, 5.106, 12.433], [4.128, 8.732, 5.962], [7.008, 7.414, 7.512], [8.808, 6.131, 5.987], [6.715, 4.896, 8.276], [2.352, 7.602, 7.558], [2.993, 10.109, 12.017], [8.712, 0.802, 5.336], [2.291, 7.521, 12.111], [2.51, 1.845, 7.647], [8.944, 0.76, 9.902], [6.943, 6.267, 12.156], [10.526, 3.147, 11.619], [8.902, 1.54, 24.508], [3.445, 6.797, 20.455], [8.668, -0.051, 20.513], [9.965, 8.761, 20.56], [2.086, 8.477, 20.718], [8.872, 3.29, 22.554], [6.84, 2.238, 17.749], [6.965, 9.888, 19.686], [1.217, 8.526, 24.582], [4.663, 8.541, 20.909], [4.58, 6.99, 18.807], [0.87, 1.794, 16.861], [5.026, 5.028, 23.038], [8.906, 8.532, 24.518], [8.869, 10.279, 22.562], [9.547, 4.019, 15.697], [6.146, 3.281, 22.742], [3.656, 1.532, 24.52], [8.875, 6.79, 22.552], [4.765, 1.524, 20.962], [0.902, 6.784, 22.752], [3.394, 3.288, 20.418], [10.052, 6.695, 18.474], [10.096, 4.877, 20.877], [3.658, 8.523, 24.508], [7.616, 6.781, 24.134], [9.88, 3.229, 18.8], [10.282, 5.036, 23.039], [5.376, 4.841, 17.137], [7.092, 8.967, 14.054], [7.61, 3.286, 24.134], [3.623, 6.762, 22.56], [9.527, 5.937, 16.715], [3.26, 10.172, 20.47], [10.282, 8.531, 23.051], [3.616, 10.285, 22.563], [3.617, 3.272, 22.554], [3.656, 5.019, 24.514], [10.283, 1.534, 23.046], [1.215, 1.534, 24.576], [1.213, 5.034, 24.572], [7.614, 10.283, 24.142], [5.835, 8.578, 18.515], [10.434, 9.002, 17.224], [0.894, 3.284, 22.756], [2.367, 10.279, 24.151], [6.467, 8.529, 24.566], [0.895, 10.281, 22.768], [8.756, 3.366, 20.478], [6.108, 5.492, 18.903], [6.461, 5.032, 24.563], [4.576, 0.876, 16.42], [8.903, 5.04, 24.505], [0.803, 5.022, 19.285], [5.949, 1.252, 19.396], [2.278, 1.5, 20.536], [7.184, 4.293, 20.009], [2.366, 6.775, 24.145], [0.79, 1.631, 19.094], [2.279, 5.034, 20.688], [5.025, 1.533, 23.044], [8.062, 7.018, 15.728], [6.463, 1.538, 24.567], [10.107, 1.492, 20.857], [7.55, 1.648, 20.56], [5.034, 8.527, 23.041], [4.829, 3.031, 16.818], [6.141, 10.282, 22.757], [1.557, 10.117, 18.957], [2.366, 3.28, 24.143], [6.148, 6.778, 22.743], [4.773, 5.081, 20.662], [0.731, 8.368, 19.23], [9.513, 9.513, 14.916], [1.181, 3.382, 16.011], [0.545, 6.921, 15.484], [7.982, 3.182, 16.51], [1.275, 9.199, 13.716], [9.097, 7.636, 12.997], [1.945, 3.322, 18.917], [3.651, 0.194, 14.978], [8.773, 1.473, 15.956], [0.875, 4.883, 17.109], [0.873, 8.682, 15.542], [3.051, 3.35, 15.98], [6.361, 7.432, 15.052], [1.899, 6.846, 18.979], [4.549, 10.283, 18.911], [9.432, 0.438, 18.61], [7.999, 2.792, 12.664], [4.407, 6.163, 12.069], [5.486, 8.238, 16.439], [7.133, 7.156, 18.786], [5.319, 0.765, 13.944], [6.187, 2.322, 13.386], [7.965, 4.829, 17.465], [7.363, 9.702, 17.174], [2.53, 9.334, 16.12], [8.952, 10.36, 16.87]]}, "run_times": ["melt and quench of 2 cells with the learned potential PET-MAD, 64 runs (171 atoms): 3,088 to 7,959 s each on 4 vCPUs (AMD EPYC, Intel Xeon).", "r²SCAN relaxation, 128 runs (171 atoms): 127 to 1,144 s each on 16 vCPUs (AMD EPYC, Intel Xeon).", "HSE06 single point, 4 runs (171 atoms): 452 to 833 s each on 16 vCPUs (AMD EPYC, Intel Xeon)."]}